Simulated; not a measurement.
{"formula": "CoN", "space_group": "F-43m", "property": "electron–phonon coupling and superconductivity", "method": {"name": "An attempt at harmonic phonons and their coupling to the electrons by linear response in r²SCAN, without spin–orbit coupling", "program": "dft", "known_error": "In our tests, several metals that have been made had an imaginary phonon in PBEsol, and of the 48 that didn't, three had one in r²SCAN."}, "notes": ["The run wasn't on the structure given, but on the one to which it relaxes again in r²SCAN without moments.", "The remaining notes are on the crystal's structure and ground state.", "r²SCAN can give a metal moments that are too large, or that the real one lacks, and can choose the wrong order.", "r²SCAN puts the magnetic metals Cr, Fe and Co too low in energy beside many of their compounds, so this crystal's energy above the hull may be too high."], "caution": "The crystal's structure or ground state is in some doubt; see the notes after the results.", "values": {"electron_phonon_coupling_lambda": null, "superconducting_temperature_K": null}, "structure": {"cell": {"a": 4.252}, "sites": [["Co", "4a", 0, 0, 0], ["N", "4c", 0.25, 0.25, 0.25]], "relaxed_in": "r²SCAN", "starting_structure": "a calculated one from the Materials Project"}, "ground_state": {"method": "r²SCAN", "program": "dft", "energy_above_hull_meV_per_atom": 119, "magnetic_order": "antiferromagnetic"}, "notes_on_the_results": {"notes": ["No value is given. The ground state has moments, which a run in PBEsol didn't keep, and this calculation is of the crystal without them.", "In r²SCAN it has an imaginary harmonic phonon, of 8.3i meV at q = (0.8, 0.4, 0) in the reciprocal axes of the cell that is given. The crystal may distort, or be held by its atoms' own motion, or the functional may be wrong. In that phonon, N has 50% of the atoms' mean square displacement and Co 50%. Of the mean square motion between N and its nearest neighbours (Co), 1% is along the bonds and the rest across them. The run stops at the first phonon past about 2.5i meV, so any that it hadn't reached may be more strongly imaginary.", "The remaining notes are on the crystal's structure and ground state.", "In its magnetic order, a distortion strains the crystal by up to 1.9%, which is averaged out in the structure that is given."]}, "run_times": {"this_property": ["r²SCAN single point (2 atoms, 432 k-points): 5 s on 4 vCPUs (AMD EPYC).", "r²SCAN relaxation, 2 runs (2 atoms): 10 s (17×17×17 k-mesh, 5 steps) and 11 s (22×22×22 k-mesh, 3 steps) on 4 vCPUs (AMD EPYC).", "r²SCAN DFPT electron–phonon coupling with its ground state, Boltzmann resistivity and Eliashberg equations, stopped early after an imaginary phonon (2 atoms, 15×15×15 k-mesh, 5×5×5 q-mesh): 12 min on 16 vCPUs (AMD EPYC).", "Together these used 3.2 vCPU-hours."]}}